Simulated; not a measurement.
{"film": "amorphous Al₂SiO₅", "guest": "Ni", "charge": "+1", "method": "Plane-wave PAW DFT in our DFT code, at Γ, in fixed periodic cells with one added atom of the guest. Many starts were proposed by a learned potential, and r²SCAN found every structure here, with a cutoff of 330 eV, coarse grids and a held total spin. Energies are single points at those structures, with a free spin and the program's search for lower electronic states, in r²SCAN, r²SCAN+rVV10 and PBEsol at 570 eV, and in HSE06 and DD-PBE0 at 510 eV. (The cutoffs are smooth, and the program's warnings quote their upper ends, 10% higher.) Another method may prefer another site, spin or path than r²SCAN's. DD-PBE0 is PBE0 with 1/ε∞ of exact exchange, here 0.39. A full shell with a wide gap was tested for a magnetic state only in r²SCAN. There is no spin–orbit coupling, and no thermal or zero-point term. A cell's highest filled and lowest empty Kohn–Sham levels are given where they lie at the guest, shifted for its images, which can put them outside the gap.", "cells": "The film is modelled by 6 periodic cells, with no surface, which were chosen from 8 for a low energy, a wide gap and few dangling bonds. First the learned potential PET-MAD-S 1.6 quenched them from the melt at a median rate of about 70 K/ps, with springs to keep hot anions from pairing. r²SCAN, in an earlier build of our DFT code, then aged each by keeping whichever of over 100 local disturbances lowered it, and r²SCAN+rVV10 relaxed it to zero stress. This record uses 2 of them.", "check_against_measurements": "This film and charge haven't been checked. In the method's main check, which it missed, singly charged ions' barriers in SiO₂ and As₂Se₃ were about a quarter too low. Six looser comparisons were from 56% too low to 31% too high, and four disputed or doubtful measurements were missed by factors of 2 to 9.", "known_errors": "Cells' barriers scatter by a median 21% of their mean. A missed chain leaves a barrier too high, and a missed site too low. Searched twice as hard from another seed, 11 barriers under 2.8 eV moved by a mean of 7% (37% at worst). Higher ones are usually too high: 11 moved by a mean of 12% (39% at worst), mostly downwards. The RPA, at r²SCAN's structures, differed from 113 full shells' barriers by a mean of 4%, and VASP's r²SCAN from 14 barriers by 1%. In cells four times as large, 9 barriers at charge +1 moved by a mean of 1.4%, and 3 other saddles weren't found again. Real films have rarer and deeper traps, and other defects, than a few small cells do.", "film_alone": {"atoms_in_a_cell": {"Al": 28, "O": 70, "Si": 14}, "density_g_per_cm3": 2.85, "r²SCAN_permittivity_at_Γ_as_a_median_of_three_cells": {"static": 6.53, "optical": 2.55}, "gap_at_Γ_eV": {"r²SCAN": 4.64, "r²SCAN+rVV10": 4.55, "PBEsol": 3.92, "HSE06": 5.75, "DD-PBE0": 7.94}}, "definitions": "A cell's barrier is the highest top on the lowest chain of hops found that takes the guest from its lowest site to a site at least 10 Å away, and counts from the lowest site. The search, in r²SCAN, pulled the guest from the low sites in many directions, ran elastic bands between some of them, converged the saddles that mattered, and relaxed to both sides of each. The other methods were run only at the first site and r²SCAN's one or two highest tops, so they can miss their own highest. It's that atom's own barrier, with no field and no other defect. The charge is the whole cell's, and the barrier has no correction for its images. The film's strain energy is that of its atoms as they stand, with the guest taken away, over the untouched film. Its lasting change compares the last site with the first, each emptied and relaxed. Two of the film's atoms count as bonded up to 0.33 Å over their covalent radii's sum, unless both are Si, Ge, B or P and they share two or more N, O or C neighbours. A bond is listed as broken or made only if their distance also changes by over 0.5 Å, and a metal's contacts with metals, Si or Ge aren't listed.", "this_charge's_mean_energy_over_the_stablest_at_mid-gap_eV": {"r²SCAN": 0.0, "HSE06": 0.0}, "mean_barrier_eV": {"r²SCAN": 1.52, "r²SCAN+rVV10": 1.51, "PBEsol": 1.51, "HSE06": 1.45, "DD-PBE0": 1.51}, "methods_spread_percent_of_r²SCAN's": 5, "methods_agree_on_the_cells'_order": true, "rates": {"about": "log₁₀ of the rate a second of such a move, from each method's mean barrier, with an assumed prefactor of 10¹³ a second, no field, and the film and the charge unchanged. An error of 0.2 eV is 1.5 powers of ten at 400 °C.", "100 °C": {"r²SCAN": -7.5, "r²SCAN+rVV10": -7.4, "PBEsol": -7.4, "HSE06": -6.6, "DD-PBE0": -7.4, "r²SCAN's_slowest_and_fastest_cells": [-7.6, -7.4]}, "400 °C": {"r²SCAN": 1.6, "r²SCAN+rVV10": 1.7, "PBEsol": 1.7, "HSE06": 2.1, "DD-PBE0": 1.7, "r²SCAN's_slowest_and_fastest_cells": [1.6, 1.7]}}, "by_cell": {"cell 1": {"search": "815 pulls and 25 bands met 191 sites and 57 converged saddles, in 21,582 force calls, of which the last 3,626 gained little or nothing. It had gone on from a lower site that was found after it first ended.", "barrier_eV": {"r²SCAN": 1.51, "r²SCAN+rVV10": 1.51, "PBEsol": 1.41, "HSE06": 1.45, "DD-PBE0": 1.48}, "r²SCAN": {"lowest_site": {"film's_bonds_changed": {"broken": {"Al–O": 3}, "made": {"Al–O": 2, "Si–O": 1}}, "neighbours_Å": "O 2.00, O 2.02, O 2.14, O 2.17", "guest's_Bader_charge_e": 0.73, "cell's_moment_μB": 1.0, "guest's_Hirshfeld_moment_μB": 0.94, "highest_filled_level": {"over_the_film's_valence_edge_eV": 2.53, "share_on_the_guest": 0.91}, "film's_strain_energy_eV": 0.71, "atoms_within_3.6_Å_of_the_guest_xyz": "O 0.94 0.82 1.56; O -1.71 -1.06 0.13; O -0.37 -0.35 -2.08; O 1.55 1.18 -0.95; Si 0.95 0.62 -2.35; Al 1.99 1.93 0.60; Si -2.13 -1.34 1.69; Al -2.01 -1.80 -1.45; O -2.30 2.00 0.72; O -0.88 -1.84 2.55; Al -1.62 1.59 2.37; O -0.56 -2.86 -1.66; Al 0.36 -1.90 -2.87; Si 1.00 0.80 3.22; O 1.85 -0.70 -2.87; O -2.72 0.10 2.17; O -0.03 3.48 -0.58"}, "highest_top": {"distance_from_the_lowest_site_Å": 8.6, "film's_bonds_changed_since_then": {"broken": {"Al–O": 1}, "made": {"Al–O": 1}}, "neighbours_Å": "O 1.96, O 2.01, O 2.35", "guest's_Bader_charge_e": 0.69, "cell's_moment_μB": 1.0, "guest's_Hirshfeld_moment_μB": 0.92, "highest_filled_level": {"over_the_film's_valence_edge_eV": 2.42, "share_on_the_guest": 0.89}, "film's_strain_energy_eV": 1.03, "atoms_within_3.6_Å_of_the_guest_xyz": "O -1.77 -0.61 0.57; O -1.27 0.87 -1.30; O 0.36 2.25 0.54; O 0.27 -1.35 -2.15; Si -2.60 0.73 -0.13; Al -0.81 2.50 -0.85; O 2.47 -1.12 -0.86; Al 1.33 0.07 -2.54; O 1.77 1.60 -1.68; Al 2.02 2.38 -0.14; Al 1.18 -2.62 -1.22; O 2.26 -1.29 1.88; Al 3.12 -0.47 0.64; Si -2.48 -2.07 0.26; O -1.46 1.60 2.52; O 2.95 1.29 0.97; O 1.05 -3.20 0.44; O -2.38 2.43 0.05; Al -0.11 2.72 2.26"}, "hops": [{"top_eV": 0.63, "neighbours_at_the_top_Å": "O 2.01, O 2.13, O 2.18, O 2.26, O 2.50", "next_site_eV": 0.39, "neighbours_there_Å": "O 1.96, O 1.98, O 2.01", "guest_moves_Å": 1.6, "film's_largest_move_Å": 0.3}, {"top_eV": 1.07, "neighbours_at_the_top_Å": "O 2.03, O 2.10, O 2.23, Si 2.33", "next_site_eV": 0.65, "neighbours_there_Å": "O 2.08, O 2.08, O 2.17, O 2.32, O 2.39", "guest_moves_Å": 2.5, "film's_largest_move_Å": 0.4, "lesser_sites_passed": 1}, {"top_eV": 1.34, "neighbours_at_the_top_Å": "O 1.77, O 1.79, O 2.40", "next_site_eV": 0.29, "neighbours_there_Å": "O 1.98, O 2.01, O 2.06, O 2.35", "guest_moves_Å": 3.4, "film's_largest_move_Å": 0.4, "lesser_sites_passed": 1}, {"top_eV": 1.43, "neighbours_at_the_top_Å": "O 1.97, O 2.02, O 2.02, Al 3.02", "next_site_eV": 0.38, "neighbours_there_Å": "O 1.88, O 1.89, O 2.05, Al 2.49", "guest_moves_Å": 3.3, "film's_largest_move_Å": 1.5, "lesser_sites_passed": 5}, {"top_eV": 1.51, "neighbours_at_the_top_Å": "O 1.96, O 2.01, O 2.35", "next_site_eV": 0.98, "neighbours_there_Å": "O 1.81, O 1.86, O 2.09, Al 2.43", "guest_moves_Å": 3.6, "film's_largest_move_Å": 0.8, "lesser_sites_passed": 4}, {"top_eV": 1.17, "top_is": "the highest point of a pull or a band, as no saddle converged", "neighbours_at_the_top_Å": "O 1.79, O 1.88, Al 2.43", "next_site_eV": 0.33, "neighbours_there_Å": "O 1.90, O 2.05, O 2.08, O 2.34, Al 2.42", "guest_moves_Å": 1.5, "film's_largest_move_Å": 0.5}], "film's_bonds_changed_at_the_end": {"broken": {"Al–O": 1}, "made": {"Al–O": 1}}, "lasting_change_in_the_film_eV": 0.0}}, "cell 2": {"search": "203 pulls and 9 bands met 63 sites and 15 converged saddles, in 4,814 force calls, of which the last 4,074 gained little or nothing.", "barrier_eV": {"r²SCAN": 1.52, "r²SCAN+rVV10": 1.51, "PBEsol": 1.61, "HSE06": 1.44, "DD-PBE0": 1.53}, "r²SCAN": {"lowest_site": {"film's_bonds_changed": "none", "neighbours_Å": "O 1.88, O 1.90, O 2.01", "guest's_Bader_charge_e": 0.72, "cell's_moment_μB": 1.0, "guest's_Hirshfeld_moment_μB": 0.93, "highest_filled_level": {"over_the_film's_valence_edge_eV": 2.18, "share_on_the_guest": 0.88}, "film's_strain_energy_eV": 0.61, "atoms_within_3.6_Å_of_the_guest_xyz": "O -1.73 0.75 0.02; O 1.72 -0.77 0.22; O 0.06 -0.88 -1.81; Al 1.01 -2.30 0.78; O 0.79 2.52 0.08; Si -2.11 1.23 1.55; O -0.74 1.66 2.26; Al 1.61 -0.27 -2.43; Al -2.09 1.72 -1.40; O -0.36 -3.14 0.16; Al 0.59 2.59 1.85; Si 3.20 -0.33 0.70; O 0.96 -1.96 2.51; O 2.43 1.21 -1.96; Si -0.82 -2.01 -2.56; O -1.14 1.50 -2.83; Al 2.57 2.40 -0.57; O -2.65 0.03 2.42"}, "highest_top": {"distance_from_the_lowest_site_Å": 9.6, "film's_bonds_changed_since_then": "none", "neighbours_Å": "O 2.07, O 2.12, O 2.31", "guest's_Bader_charge_e": 0.74, "cell's_moment_μB": 1.0, "guest's_Hirshfeld_moment_μB": 0.98, "highest_filled_level": {"over_the_film's_valence_edge_eV": 1.69, "share_on_the_guest": 0.91}, "lowest_empty_level": {"over_the_film's_valence_edge_eV": 3.52, "share_on_the_guest": 0.85}, "film's_strain_energy_eV": 1.2, "atoms_within_3.6_Å_of_the_guest_xyz": "O 1.81 -0.12 -1.01; O 1.00 1.82 0.40; O -2.00 -0.87 0.74; O -0.70 -2.47 -1.06; Al 2.03 1.64 -1.05; O -0.60 0.53 2.78; Al -1.39 -0.94 2.39; Al -2.27 -1.75 -0.83; Si 2.58 -1.44 -0.51; O 2.58 -1.56 1.10; O -0.07 -2.12 2.44; O -3.05 1.34 -0.66; Al 1.62 -1.61 2.56; Si 0.51 3.28 0.98; O -2.81 -0.60 -2.12; O 1.96 -2.76 -1.21"}, "hops": [{"top_eV": 0.73, "neighbours_at_the_top_Å": "O 1.96, O 2.01, O 2.07", "next_site_eV": 0.28, "neighbours_there_Å": "O 1.97, O 2.08, O 2.09, O 2.09", "guest_moves_Å": 3.0, "film's_largest_move_Å": 0.7, "lesser_sites_passed": 2}, {"top_eV": 0.81, "neighbours_at_the_top_Å": "O 1.92, O 2.00, O 2.42", "next_site_eV": 0.07, "neighbours_there_Å": "O 2.01, O 2.02, O 2.06, O 2.37", "guest_moves_Å": 3.4, "film's_largest_move_Å": 0.5, "lesser_sites_passed": 3}, {"top_eV": 1.29, "neighbours_at_the_top_Å": "O 1.94, O 2.12, O 2.19, O 2.50", "next_site_eV": 0.59, "neighbours_there_Å": "O 1.98, O 1.99, O 2.14, O 2.29", "guest_moves_Å": 2.8, "film's_largest_move_Å": 0.4, "lesser_sites_passed": 1}, {"top_eV": 1.52, "neighbours_at_the_top_Å": "O 2.07, O 2.12, O 2.31", "next_site_eV": 1.14, "neighbours_there_Å": "O 2.00, O 2.01, O 2.07, Al 2.98", "guest_moves_Å": 3.0, "film's_largest_move_Å": 0.3, "lesser_sites_passed": 1}], "film's_bonds_changed_at_the_end": "none", "lasting_change_in_the_film_eV": 0.0}}}, "run_times": ["further relaxations at one charge, in r²SCAN at the searches' cutoff, in our DFT code, 2 runs (113 atoms): 133 to 137 s each on one H100.", "a stretch of the search for hops, in r²SCAN at the searches' cutoff, in our DFT code, 4 runs (113 atoms): 1,249 to 2,058 s each on one H100.", "bands that could complete a lower chain, in r²SCAN at the searches' cutoff, in our DFT code, 3 runs (113 atoms): 34 to 98 s each on one H100.", "relaxations of the film with the guest taken out, in r²SCAN at the searches' cutoff, in our DFT code, 3 runs (112 atoms): 100 to 272 s each on 4 vCPUs (AMD EPYC 9755).", "single points in r²SCAN, with the search for lower states, in our DFT code, 6 runs (112 to 113 atoms): 95 to 538 s each on 8 vCPUs (AMD EPYC 9755).", "single points in r²SCAN, then r²SCAN+rVV10, then PBEsol, with the search for lower states, in our DFT code, 5 runs (113 atoms): 161 to 253 s each on 8 vCPUs (AMD EPYC 9755).", "single points in HSE06, then DD-PBE0, with the search for lower states, in our DFT code, 5 runs (113 atoms): 26 to 45 s each on one H100."]}